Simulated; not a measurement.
{"formula": "TlEuW2O8", "space_group": "C2/c", "property": "electric field gradients and quadrupole couplings", "method": {"name": "r²SCAN", "program": "dft", "known_error": "In our tests on 74 crystals, none a known magnet or with a U, 83 quadrupole couplings lay typically 10% from the measured ones, but small ones can be far off, and in four salts with nearly degenerate d orbitals Fe's Mössbauer splittings were mostly 1.6 to 3 times too large."}, "notes": ["The gradients are for atoms at rest. Vzz is the tensor's principal value of largest size. A coupling is the size of eQVzz/h, for the isotope's tabulated quadrupole moment Q (Stone, IAEA, INDC(NDS)-0833, 2021). A site's number counts its element's sites in the structure's order.", "Spin–orbit coupling is left out, which can move the gradients at and beside Tl, Eu and W. In our tests it moved some heavy elements' by next to nothing, and Bi's in Bi₂Se₃ by over half.", "We haven't compared a gradient at Tl and W with measurement, so the known error doesn't cover it.", "The gradients are those of the magnetic state, whose order, uneven filling of the orbitals or slight distortion can give a site a gradient or an asymmetry that the structure's symmetry forbids. Where it makes a site's atoms differ, the largest is given. An NQR line leaves out the hyperfine field of that order, which would split it.", "The remaining notes are on the crystal's structure and ground state.", "r²SCAN puts Eu's filled 4f levels too high, which narrows the gap of a compound of divalent Eu or closes it, and its volume can be 5% too small. It also binds trivalent Eu too weakly, by about 0.6 eV for each Eu atom beyond its usual error, in our test against measurement.", "Beside the open 4f shell of trivalent Ce, Eu or Yb, the gap in r²SCAN usually opens at the 4f levels, and was 4 to 8 times too narrow in our tests on five oxides.", "r²SCAN can choose the wrong magnetic order, or give one to a crystal that really has none."], "caution": "Some of these results are doubtful; see the notes after them.", "structure": {"cell": {"a": 10.745, "b": 10.61, "c": 7.593, "beta": 130.56}, "sites": [["Tl", "4e", 0, 0.2062, 0.25], ["Eu", "4e", 0, 0.7721, 0.25], ["W", "8f", 0.1948, 0.4992, 0.7329], ["O", "8f", 0.0253, 0.3941, 0.9744], ["O", "8f", 0.1299, 0.0785, 0.6916], ["O", "8f", 0.1888, 0.4288, 0.4401], ["O", "8f", 0.2299, 0.1564, 0.1331]], "relaxed_in": "r²SCAN", "starting_structure": "a calculated one from the Materials Project"}, "values": {"sites": {"Tl": {"Vzz_1e21_V_per_m2": -2.3, "asymmetry": 0.72}, "Eu": {"Vzz_1e21_V_per_m2": null}, "W": {"Vzz_1e21_V_per_m2": 29.6, "asymmetry": 0.87}, "O1": {"Vzz_1e21_V_per_m2": -2.22, "asymmetry": 0.8, "Vzz_axis": "at 90° to its shortest bond (to W)", "isotope": "17O", "quadrupole_coupling_size_MHz": 1.37, "highest_NQR_line_MHz": 0.376}, "O2": {"Vzz_1e21_V_per_m2": -1.82, "asymmetry": 0.6, "Vzz_axis": "at 61° to its shortest bond (to W)", "isotope": "17O", "quadrupole_coupling_size_MHz": 1.13, "highest_NQR_line_MHz": 0.319}, "O3": {"Vzz_1e21_V_per_m2": 2.38, "asymmetry": 0.33, "Vzz_axis": "along c", "isotope": "17O", "quadrupole_coupling_size_MHz": 1.47, "highest_NQR_line_MHz": 0.432}, "O4": {"Vzz_1e21_V_per_m2": -2.99, "asymmetry": 0.54, "Vzz_axis": "at 61° to its shortest bond (to W)", "isotope": "17O", "quadrupole_coupling_size_MHz": 1.85, "highest_NQR_line_MHz": 0.528}}}, "ground_state": {"method": "r²SCAN", "program": "dft", "energy_above_hull_meV_per_atom": 0, "magnetic_order": "ferromagnetic", "kind_of_order_is_decided_in_this_method": false}, "notes_on_the_results": {"notes": ["In 10²¹ V/m², Vzz comes out as +6.98 (asymmetry 0.58) at Eu. That isn't given as a value, since the f shell isn't half full, and this calculation can't be relied on for which of its orbitals are filled.", "By Löwdin's projections, O1's p orbital along the axis of Vzz holds 1.70 electrons, and the two across it 1.63 each on average; O3's p orbital along the axis of Vzz holds 1.58 electrons, and the two across it 1.63 each on average; O4's p orbital along the axis of Vzz holds 1.68 electrons, and the two across it 1.59 each on average. These counts move charge from anions to cations, so they compare only between sites with like neighbours, and to about 0.03 electron. In our tests an imbalance of under 0.2 electron followed the gradient poorly.", "Where the asymmetry is near 1, Vzz's sign and axis say little.", "The remaining notes are on the crystal's structure and ground state.", "Its Eu has a moment of about 6 μB, which marks it as trivalent, or nearly so. The real trivalent ion has no moment in its ground state, since its orbital moment, which is left out here, cancels its spin. r²SCAN also puts its one empty majority-spin 4f level at or just above the Fermi level, which closes any real gap or makes it far too narrow.", "The magnetic order is undecided, since the lowest states are too close to rank with confidence."]}, "run_times": {"this_property": ["r²SCAN single point with electric field gradients (24 atoms, 5×5×5 k-mesh, spin-polarised): 1.8 min on 16 vCPUs (Intel Xeon).", "r²SCAN single point (24 atoms, 5×5×5 k-mesh, spin-polarised): 81 s on 16 vCPUs (Intel Xeon).", "Together these used 51 vCPU-minutes."]}}